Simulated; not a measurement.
{"formula": "MgAl2O4", "space_group": "Fd-3m", "property": "relaxed structure and ground state", "method": {"name": "r²SCAN+D3", "program": "dft", "in_general": "The crystal is relaxed with density functional theory in a plane-wave PAW code, using r²SCAN+D3, with spin. That is r²SCAN, a meta-GGA functional, with the D3(BJ) correction for dispersion forces. DFT starts from a learned potential's guess (PET-MAD or PET-OMat) where that lies near the starting structure, and from the starting structure too where the guess goes far. A few collinear magnetic orders are tried wherever a moment survives, and the relaxation keeps the starting symmetry unless such an order lowers it. All this is at 0 K, for perfectly ordered crystals, without zero-point energy, spin–orbit coupling or a Hubbard U. D3 adds an attraction between pairs of atoms, whose strength goes by their elements and their numbers of neighbours. It is used with Becke–Johnson damping and without its three-body term. D4 has one, but its pair terms differ too, since they depend on charges and have other fitted numbers. In the binding between layers, chains or molecules, that difference outweighed the triples in about half of 38 crystals that we compared. For some elements the pairs' strength can change abruptly with the number of neighbours, which put steps of up to 75 meV per atom in the energies of their measured crystals as we scaled the cells. Such steps turned up with Cr, Mn, Fe, Co, Ni, Ge, Mo, Tc, Ru, Pd, In, Sn, W, Re, Tl and Pb, though seldom with some of them."}, "values": {"volume_Å3_per_atom": 9.35, "density_g_per_cm3": 3.61, "formation_energy_eV_per_atom": -3.297, "band_gap_eV": 6.29, "least_direct_gap_eV": 6.31, "magnetic_order": "none"}, "structure": {"origin_choice": 2, "cell": {"a": 8.059}, "sites": [["Mg", "8a", 0.125, 0.125, 0.125], ["Al", "16d", 0.5, 0.5, 0.5], ["O", "32e", 0.2635, 0.2635, 0.2635]], "relaxed_in": "r²SCAN+D3", "starting_structure": "a measured one from the Crystallography Open Database", "before_relaxation": {"space_group": "Fd-3m", "origin_choice": 2, "cell": {"a": 8.09}, "sites": [["Mg", "8a", 0.125, 0.125, 0.125], ["Al", "16d", 0.5, 0.5, 0.5], ["O", "32e", 0.2633, 0.2633, 0.2633]]}}, "measured": ["Measured at an unlisted temperature: a = 8.090 Å (Finger et al., Physics and Chemistry of Minerals, 1986; COD 9005807). The relaxed volume is 1.1% smaller. In the measured cell, the relaxed fractional coordinates put every atom within 0.01 Å of its measured place."], "notes_on_the_results": {"notes": ["Relaxed MgAl₂O₄: space group Fd-3m, 14 atoms in the primitive cell, 9.35 Å³ per atom, 3.61 g/cm³", "Neighbours: Mg has 4 O at 1.93 Å [MgO₄ tetrahedron]. Al has 6 O at 1.91 Å [AlO₆ octahedron, angles 83 to 97°]. O has 3 Al at 1.91 Å and 1 Mg at 1.93 Å. The shortest Al–Al distance is 2.85 Å, Mg–Al 3.34 Å and Mg–Mg 3.49 Å.", "Formation energy: −3.297 eV per atom, from hcp Mg (space group P6_3/mmc), fcc Al (space group Fm-3m) and O₂ molecules.", "Magnetism: no moments survive from a start with parallel spins.", "Band gap (r²SCAN+D3): 6.29 eV, indirect, from a point near k = (0.22, 0.22, 0) to Γ. At their nearest, the two edges' k-points lie 0.25 Å⁻¹ apart. The least direct gap is 6.31 eV, at Γ. Here k is in the reciprocal axes of the conventional cell."]}, "run_times": {"this_calculation": ["r²SCAN+D3 single point, 2 runs (14 atoms): 3 s (7×7×7 k-mesh) and 7 s (4×4×4 k-mesh, spin-polarised) on 4 vCPUs (Intel Xeon).", "r²SCAN+D3 relaxation (14 atoms, 4×4×4 k-mesh, 4 steps): 7 s on 4 vCPUs (Intel Xeon).", "r²SCAN+D3 single point with band energies, 2 runs (14 atoms, 4×4×4 k-mesh): 3 s (bands at 33 k-points) and 3 s (bands at 11 k-points) on 4 vCPUs (Intel Xeon).", "s-dftd3, D3 dispersion energies at several volumes (14 atoms): 1 s on 4 vCPUs (AMD EPYC).", "Together these used 96 vCPU-seconds."]}}